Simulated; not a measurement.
{"formula": "K4Y3NpSe8", "space_group": "R-3m", "property": "Mössbauer parameters", "of": {"nucleus": "237Np"}, "method": {"name": "r²SCAN+rVV10", "program": "dft", "known_error": "In our tests its isomer shifts missed 6 measured ones by 6 mm/s on average, of a range of 92."}, "notes": ["The parameters are for atoms at rest. They are calculated with harder PAW data than usual. Velocities are for the γ ray of 59.54 keV. The coupling is eQVzz, for the ground level's tabulated quadrupole moment Q of +3886 mb (Stone, IAEA, INDC(NDS)-0833, 2021).", "The isomer shift is against NpAl₂, from the density at the nucleus by a straight line that is fitted to the measured shifts of 6 sites. So few sites, of which only one is in a metal, make the known error itself unsure. The one of Np(VI) was missed by 16 mm/s when it was left out of the fit. We haven't compared this nucleus's calculated couplings with measured ones.", "Spin–orbit coupling is left out, which can move the gradients at and beside Np. In our tests it moved some heavy elements' by next to nothing, and Bi's in Bi₂Se₃ by over half.", "The gradients are those of the magnetic state, whose order, uneven filling of the orbitals or slight distortion can give a site a gradient or an asymmetry that the structure's symmetry forbids.", "The remaining notes are on the crystal's structure and ground state.", "A partly filled 5f shell has several states in r²SCAN, and a calculation can end in one that is up to 0.1 eV per atom above the lowest, with another gap and another ranking of the magnetic orders.", "The ground state's moments on neptunium are the spins alone, without the orbital moments that spin–orbit coupling brings. The real moments on neptunium, and their order, may be quite different, or they may vanish.", "r²SCAN puts the filled 5f levels of neptunium too high and the empty ones too low, so the real gap may be much wider than r²SCAN's.", "With spin–orbit coupling a gap in r²SCAN+rVV10 is usually too narrow, so it needn't be nearer the real one than the gap without.", "r²SCAN+rVV10 can choose the wrong magnetic order, or give one to a crystal that really has none."], "caution": "The crystal's structure or ground state is in some doubt; see the notes after the results.", "values": {"sites": {"Np": {"isomer_shift_mm_per_s": 22, "quadrupole_coupling_mm_per_s": null}}}, "structure": {"cell": {"a": 8.422, "c": 22.664}, "sites": [["K", "3a", 0, 0, 0], ["K", "9e", 0.5, 0, 0], ["Y", "9d", 0.5, 0, 0.5], ["Np", "3b", 0, 0, 0.5], ["Se", "6c", 0, 0, 0.2359], ["Se", "18h", 0.1637, 0.8363, 0.0968]], "relaxed_in": "r²SCAN+rVV10", "starting_structure": "a calculated one from the Alexandria database"}, "ground_state": {"method": "r²SCAN+rVV10", "program": "dft", "energy_above_hull_meV_per_atom": 2, "magnetic_order": "antiferromagnetic"}, "notes_on_the_results": {"notes": ["At Np the calculation gives a quadrupole coupling eQVzz of +22.19 mm/s, from Vzz = +11.3 along c and η = 0.03, with Vzz in 10²¹ V/m².", "No quadrupole coupling is given as a value, since the f shell may be partly filled, and this calculation can't be relied on for which of its orbitals are filled.", "No hyperfine field is given, since at Np it usually comes mostly from the 5f electrons' orbital moment, which needs spin–orbit coupling.", "The remaining notes are on the crystal's structure and ground state.", "The ground state's band edges weren't searched for again with spin–orbit coupling, so its gap with that may be too wide."]}, "run_times": {"this_property": ["r²SCAN+rVV10 single point with electric field gradients (32 atoms, 64 k-points, spin-polarised, 800 eV cutoff): 15 min on 32 vCPUs (Intel Xeon)."]}}